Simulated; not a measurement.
{"formula": "BaY2S4", "space_group": "Pnma", "property": "Raman spectrum", "method": {"name": "harmonic modes at Γ, from force constants by displacements in r²SCAN+rVV10, and Born charges and Raman tensors by perturbation theory in r²SCAN, with Placzek's formula for a powder's areas at 532 nm and 300 K, off resonance", "program": "The DFT code, with our own scripts for the modes, their symmetries and their areas", "known_error": "In our tests on 40 insulators, half of 110 measured Raman lines were met within 1.4%, and nine in ten within 7%; the line of largest area was the one that is measured strongest in 8 of 10 crystals (whose spectra we took from memory), and no efficiency was set against a measured one."}, "notes": ["Strongest means of largest area. Widths aren't calculated, and a narrow line may stand taller.", "Only a few kinds of bond are examined in naming a mode's motion, so it may also stretch others.", "The remaining notes are on the crystal's structure and ground state.", "The gap in r²SCAN+rVV10 is typically 20 to 30% too narrow, by our tests."], "caution": "Some of these results are doubtful; see the notes after them.", "structure": {"cell": {"a": 12.217, "b": 4.031, "c": 14.492}, "sites": [["Ba", "4c", 0.2424, 0.25, 0.1618], ["Y", "4c", 0.0678, 0.25, 0.3916], ["Y", "4c", 0.0788, 0.25, 0.8984], ["S", "4c", 0.0818, 0.25, 0.5774], ["S", "4c", 0.2925, 0.25, 0.8358], ["S", "4c", 0.3748, 0.25, 0.5234], ["S", "4c", 0.478, 0.25, 0.283]], "relaxed_in": "r²SCAN+rVV10", "starting_structure": "a calculated one from the Materials Project"}, "values": {"lines_allowed_by_symmetry": 42, "strongest_line_cm-1": 287, "strongest_line_percent_of_area": 17, "strongest_line_efficiency_1e-9_per_cm_per_sr": 110, "total_efficiency_1e-9_per_cm_per_sr": 660, "lines": [{"frequency_cm-1": 51, "symmetry": "Ag", "area_percent_of_strongest": 25, "kinetic_energy_and_motion": "Y 42%, Ba 35%, S 23%"}, {"frequency_cm-1": 64, "symmetry": "B1g", "area_percent_of_strongest": 9, "kinetic_energy_and_motion": "Ba 65%, Y 22%"}, {"frequency_cm-1": 71, "symmetry": "B3g", "area_percent_of_strongest": "<1", "kinetic_energy_and_motion": "Ba 89%"}, {"frequency_cm-1": 74, "symmetry": "B2g", "area_percent_of_strongest": 5, "kinetic_energy_and_motion": "Ba 61%, Y 29%"}, {"frequency_cm-1": 75, "symmetry": "Ag", "area_percent_of_strongest": 5, "kinetic_energy_and_motion": "Ba 83%"}, {"frequency_cm-1": 86, "symmetry": "B1g", "area_percent_of_strongest": 10, "kinetic_energy_and_motion": "Y 58%, Ba 25%, S 17%"}, {"frequency_cm-1": 86, "symmetry": "B3g", "area_percent_of_strongest": 19, "kinetic_energy_and_motion": "Y 82%, S 18%"}, {"frequency_cm-1": 86, "symmetry": "B2g", "area_percent_of_strongest": 1, "kinetic_energy_and_motion": "Ba 68%, Y 22%"}, {"frequency_cm-1": 93, "symmetry": "Ag", "area_percent_of_strongest": 6, "kinetic_energy_and_motion": "Ba 46%, Y 43%"}, {"frequency_cm-1": 94, "symmetry": "B3g", "area_percent_of_strongest": 16, "kinetic_energy_and_motion": "Y 73%, S 18%"}, {"frequency_cm-1": 97, "symmetry": "B1g", "area_percent_of_strongest": 2, "kinetic_energy_and_motion": "Y 79%"}, {"frequency_cm-1": 108, "symmetry": "B2g", "area_percent_of_strongest": "<1", "kinetic_energy_and_motion": "Y 55%, S 35%"}, {"frequency_cm-1": 127, "symmetry": "B2g", "area_percent_of_strongest": 3, "kinetic_energy_and_motion": "Y 42%, Ba 40%, S 19%"}, {"frequency_cm-1": 136, "symmetry": "Ag", "area_percent_of_strongest": 16, "kinetic_energy_and_motion": "Y 57%, S 39%"}, {"frequency_cm-1": 148, "symmetry": "B2g", "area_percent_of_strongest": 9, "kinetic_energy_and_motion": "S 67%, Y 32%"}, {"frequency_cm-1": 150, "symmetry": "Ag", "area_percent_of_strongest": 11, "kinetic_energy_and_motion": "Y 56%, S 36%"}, {"frequency_cm-1": 153, "symmetry": "B2g", "area_percent_of_strongest": 6, "kinetic_energy_and_motion": "Y 46%, S 42%"}, {"frequency_cm-1": 159, "symmetry": "Ag", "area_percent_of_strongest": 57, "kinetic_energy_and_motion": "S 60%, Y 25%"}, {"frequency_cm-1": 171, "symmetry": "Ag", "area_percent_of_strongest": 1, "kinetic_energy_and_motion": "S 51%, Y 45%"}, {"frequency_cm-1": 175, "symmetry": "B2g", "area_percent_of_strongest": 7, "kinetic_energy_and_motion": "Y 75%, S 23%"}, {"frequency_cm-1": 207, "symmetry": "B1g", "area_percent_of_strongest": 32, "kinetic_energy_and_motion": "S 79%, Y 20%; stretches Y–S"}, {"frequency_cm-1": 207, "symmetry": "Ag", "area_percent_of_strongest": 33, "kinetic_energy_and_motion": "S 53%, Y 45%"}, {"frequency_cm-1": 209, "symmetry": "B3g", "area_percent_of_strongest": 7, "kinetic_energy_and_motion": "S 84%, Y 16%; stretches Y–S"}, {"frequency_cm-1": 220, "symmetry": "B2g", "area_percent_of_strongest": "<1", "kinetic_energy_and_motion": "S 81%, Y 18%"}, {"frequency_cm-1": 220, "symmetry": "B3g", "area_percent_of_strongest": 43, "kinetic_energy_and_motion": "S 88%; stretches Y–S"}, {"frequency_cm-1": 222, "symmetry": "B1g", "area_percent_of_strongest": "<1", "kinetic_energy_and_motion": "S 90%; stretches Y–S"}, {"frequency_cm-1": 224, "symmetry": "B3g", "area_percent_of_strongest": 3, "kinetic_energy_and_motion": "S 94%; stretches Y–S"}, {"frequency_cm-1": 224, "symmetry": "B1g", "area_percent_of_strongest": 4, "kinetic_energy_and_motion": "S 97%; stretches Y–S"}, {"frequency_cm-1": 226, "symmetry": "B2g", "area_percent_of_strongest": "<1", "kinetic_energy_and_motion": "S 95%; stretches Y–S"}, {"frequency_cm-1": 227, "symmetry": "Ag", "area_percent_of_strongest": 30, "kinetic_energy_and_motion": "S 83%, Y 17%; stretches Y–S"}, {"frequency_cm-1": 230, "symmetry": "Ag", "area_percent_of_strongest": 12, "kinetic_energy_and_motion": "S 86%; stretches Y–S"}, {"frequency_cm-1": 231, "symmetry": "B1g", "area_percent_of_strongest": 7, "kinetic_energy_and_motion": "S 90%; stretches Y–S"}, {"frequency_cm-1": 231, "symmetry": "B2g", "area_percent_of_strongest": 7, "kinetic_energy_and_motion": "S 74%, Y 26%; stretches Y–S"}, {"frequency_cm-1": 231, "symmetry": "B3g", "area_percent_of_strongest": 2, "kinetic_energy_and_motion": "S 93%; stretches Y–S"}, {"frequency_cm-1": 260, "symmetry": "Ag", "area_percent_of_strongest": 45, "kinetic_energy_and_motion": "S 75%, Y 24%; stretches Y–S"}, {"frequency_cm-1": 262, "symmetry": "B2g", "area_percent_of_strongest": 14, "kinetic_energy_and_motion": "S 87%; stretches Y–S"}, {"frequency_cm-1": 264, "symmetry": "Ag", "area_percent_of_strongest": 9, "kinetic_energy_and_motion": "S 90%; stretches Y–S"}, {"frequency_cm-1": 287, "symmetry": "Ag", "area_percent_of_strongest": 100, "kinetic_energy_and_motion": "S 96%; stretches Y–S"}, {"frequency_cm-1": 294, "symmetry": "B2g", "area_percent_of_strongest": 1, "kinetic_energy_and_motion": "S 83%, Y 16%; stretches Y–S"}, {"frequency_cm-1": 308, "symmetry": "B2g", "area_percent_of_strongest": 1, "kinetic_energy_and_motion": "S 88%; stretches Y–S"}, {"frequency_cm-1": 331, "symmetry": "Ag", "area_percent_of_strongest": 12, "kinetic_energy_and_motion": "S 90%; stretches Y–S"}, {"frequency_cm-1": 336, "symmetry": "B2g", "area_percent_of_strongest": 2, "kinetic_energy_and_motion": "S 87%; stretches Y–S"}], "optical_modes_by_where_symmetry_allows_them": {"Raman": "14Ag + 7B1g + 14B2g + 7B3g", "infrared": "13B1u + 6B2u + 13B3u", "neither Raman nor infrared": "7Au"}, "mean_electronic_permittivity": 5.48}, "ground_state": {"method": "r²SCAN+rVV10", "program": "dft", "energy_above_hull_meV_per_atom": 0, "magnetic_order": "none"}, "notes_on_the_results": {"notes": ["In the vibration at 287 cm⁻¹, with the largest move of an atom taken as 0.1 Å, the first-order changes of length include −0.04 to +0.08 Å for Y–S (2.70 to 2.77 Å long, and changing most at 2.70) and −0.08 to +0.01 Å for Ba–S (3.18 to 3.37 Å long, and changing most at 3.19).", "For the three strongest lines, the sites with at least 15% of the kinetic energy are: S1 (66%) and S3 (17%) in the Ag line at 287 cm⁻¹; S2 (52%) and Y1 (16%) in the Ag line at 159 cm⁻¹; S2 (48%), S4 (19%) and Y1 (18%) in the Ag line at 260 cm⁻¹. An element's sites are numbered in the structure's order.", "With a least direct gap of only 2.09 eV in r²SCAN+rVV10, the Raman strengths are rough, and in our test a gap of 1.2 eV gave ZnO the wrong strongest line. They grow fast as a gap narrows, so any error in the gap shows in them, and a laser of 2.33 eV that is near the real gap, or above it, gives other strengths, by resonance.", "A separate calculation of its harmonic spectrum, by frozen waves, found no imaginary mode at its own wavevectors."]}, "run_times": {"this_property": ["r²SCAN+rVV10 finite-difference Γ-point phonons with their ground state (28 atoms, 24 k-points): 4.2 min on 16 vCPUs (AMD EPYC).", "r²SCAN DFPT permittivity and Born charges with their ground state (28 atoms, 24 k-points, further k-points of its own for the field's response): 65 s on 16 vCPUs (AMD EPYC).", "r²SCAN DFPT Raman tensors and χ⁽²⁾ with their ground state (28 atoms, 24 k-points, 48-point k-mesh for the density and further k-points of its own for the field's response): 6.1 min on 16 vCPUs (AMD EPYC).", "Together these used 3.0 vCPU-hours."]}}